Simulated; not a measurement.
{"material": "amorphous SiO₂/largely crystalline HfO₂ with an oxide layer of 75% Lu and 25% Ge", "family": "dipole layers between amorphous silica and largely crystalline hafnia", "design": {"dopant": "Ge", "codopant": "Lu", "share": 75}, "added_cations_1e14_per_cm2": {"Ge": 1.81, "Lu": 5.44}, "method": "Learned potentials made this structure. NEP89 quenched the two films, and PET-MAD relaxed them, and then, with every mass set to 25 u, melted the middle of the stack at 5000 K, held it at 3200 K for 4.5 ps, cooled it to 1400 K in 9 ps and then to 100 K, and relaxed it. r²SCAN at 500 eV (PAW, Γ point, dipole correction) then relaxed it for up to 12 steps, towards 0.12 eV/Å. Atoms tagged 0 stayed where the potentials put them, and those tagged 2 moved as one body. The undoped stacks' and crystalline oxides' values were calculated beforehand in the DFT code, with the same PAW files. A threshold shift is the vacuum step of a blank, which is the same stack with a layer of HfO₂, less this stack's.", "check_against_measurements": "This method missed its check: for six elements, differences between mean shifts were 0.32 V off, where 0.25 was allowed and predicting no change gives 0.44. That supports a large change's direction, and not its size. The other quantities are unchecked. No measured shift was compared for Ge. No measured shift was compared for Lu.", "limits": "There is no silicon channel, gate metal or fixed charge, and the layer was put at the interface by hand. The potentials have no explicit long-range electrostatics. PET-MAD's energies favour large dipoles more than r²SCAN's do, so it probably exaggerates differences between layers. The slab's free faces can set its gap. The melt's height is fixed by an assumed volume for each oxide, which the added thickness mostly repeats.", "note": "This is one small glass. Its step scatters from glass to glass by 0.6 to 1.2 V, depending on the layer, so only the mean of many is a prediction. A state's shares are as the DFT code divides it among the atoms, and another division would give other shares.", "zero_of_the_shifts": "The blank only adds HfO₂ to HfO₂, which should shift nothing, yet its vacuum step lies 0.26 ± 0.05 V from that of the stack with no layer, for an unknown cause. So the zero of these shifts is unsure by about that much, and those from the blank were mostly more negative than the measured ones. This layer's mean shift is negative from the blank and positive from the stack with no layer, so the calculation doesn't show which way it moves a threshold.", "threshold_shift_of_all_cells_V": {"mean": -0.256, "standard_error": 0.082, "cells": 127, "mean_from_the_stack_with_no_layer": 0.015}, "r2SCAN": {"vacuum_step_hafnia_less_silica_eV": -1.617, "slab_gap_eV": 2.372, "highest_filled_state_shares": {"O": 0.9, "Si": 0.03, "Hf": 0.0, "Lu": 0.06, "Ge": 0.0}, "lowest_empty_state_shares": {"O": 0.58, "Si": 0.03, "Hf": 0.03, "Lu": 0.01, "Ge": 0.35}, "threshold_shift_V": 0.156, "largest_force_left_eV_per_angstrom": 2.307, "dopants": {"Ge": {"effective_coordination_number": 3.44, "oxygen_bond_angstrom": 1.757, "share_of_its_oxygens_on_Si": 0.29, "share_of_its_oxygens_on_Hf": 0.57}, "Lu": {"effective_coordination_number": 5.49, "oxygen_bond_angstrom": 2.201, "share_of_its_oxygens_on_Si": 0.39, "share_of_its_oxygens_on_Hf": 0.61}}, "Si_O_Si_bridges": 40, "oxygens_on_one_Si": 16, "O_O_bonds": 0}, "structure_from_the_learned_potentials": {"cell_angstrom": [10.5, 10.5, 29.0], "elements": "O Si O O O O O O O O O O O Si Si Si O O Si Si O O O O Si Si O Si Si O Si O Si O O O O Si O Si Si O O O Si O O O O O Si O O O O O O O Si O Si O Si O O Si Si Si Si O O O Hf O O Hf Hf O O O O O O O O O O O O Hf O O O Hf O Hf O O O O O O Hf O Hf O O Hf Hf Hf O O Hf O O O Hf Hf O O O O Hf O Hf Hf O Hf O Hf O Hf O O Hf Hf O O O Hf O O O Hf O O Lu O Lu O O O O Lu O O O Lu O Ge O Lu Lu O Ge", "tags": "011001110001000011001101111100011001001110000010100101100001111000110011111211222221112122211112112122211122112122221122112121221122211222111212111111111111111111111", "positions_angstrom": [[9.02, 7.674, 6.133], [9.634, 7.27, 14.357], [3.236, 6.895, 10.788], [6.569, 7.898, 8.743], [5.704, 0.952, 7.785], [0.103, 9.13, 11.815], [4.676, 6.949, 13.033], [4.895, 0.694, 11.388], [7.184, 9.766, 6.195], [5.627, 4.313, 5.567], [6.888, 3.154, 7.452], [2.931, 1.65, 9.737], [9.786, 10.264, 6.093], [10.114, 6.482, 6.471], [3.222, 9.884, 6.413], [6.782, 3.162, 5.824], [1.824, 0.543, 12.58], [9.672, 6.805, 12.732], [4.653, 4.762, 6.833], [9.652, 3.538, 6.108], [5.692, 6.179, 10.494], [0.657, 6.799, 10.67], [3.261, 10.345, 7.965], [5.484, 2.599, 9.838], [4.69, 7.098, 11.426], [2.059, 6.321, 9.867], [1.984, 9.83, 10.266], [10.003, 7.698, 11.401], [9.175, 4.836, 8.73], [6.327, 1.685, 5.333], [5.993, 0.391, 6.261], [7.135, 10.004, 10.323], [1.684, 9.591, 11.897], [0.166, 2.249, 5.966], [3.303, 5.57, 6.408], [2.32, 4.935, 12.926], [5.41, 5.811, 7.799], [2.508, 6.942, 6.825], [5.098, 8.643, 11.131], [1.3, 1.73, 13.528], [7.777, 8.774, 9.455], [2.224, 7.022, 8.418], [3.272, 8.268, 6.333], [9.987, 6.098, 8.063], [8.67, 9.215, 6.624], [1.891, 0.118, 5.792], [8.68, 7.892, 10.485], [4.352, 3.371, 7.669], [6.658, 8.722, 15.568], [10.084, 5.055, 5.661], [0.534, 0.724, 6.495], [9.614, 4.337, 10.161], [1.067, 7.062, 6.114], [5.36, 3.67, 18.344], [0.243, 2.612, 12.573], [8.748, 9.251, 8.245], [8.274, 3.358, 5.252], [9.363, 3.619, 7.691], [5.638, 2.512, 8.258], [3.777, 3.081, 11.776], [5.934, 9.964, 11.436], [2.864, 5.111, 15.734], [3.425, 3.747, 13.231], [4.597, 10.316, 5.693], [0.81, 0.624, 8.125], [6.348, 6.304, 8.999], [4.211, 2.002, 10.698], [1.709, 4.893, 16.78], [2.168, 0.381, 9.015], [7.698, 5.417, 8.994], [9.252, 8.85, 14.432], [1.939, 4.745, 9.94], [0.125, 7.72, 18.422], [7.11, 1.012, 19.783], [7.171, 8.97, 20.005], [1.943, 0.868, 23.316], [7.682, 10.029, 14.596], [6.831, 1.109, 15.578], [3.692, 7.267, 23.747], [3.692, 10.074, 23.688], [7.191, 10.076, 23.696], [7.194, 2.017, 23.746], [3.692, 4.825, 23.693], [5.292, 8.886, 18.049], [7.26, 3.723, 20.07], [9.034, 8.972, 18.041], [8.932, 4.871, 21.74], [6.498, 9.83, 12.981], [8.941, 7.592, 21.932], [8.941, 0.87, 23.318], [5.441, 10.119, 21.734], [4.188, 2.554, 16.37], [9.048, 3.644, 14.466], [5.444, 10.2, 19.612], [8.924, 3.783, 18.145], [1.942, 6.119, 23.32], [0.182, 6.295, 19.898], [3.779, 0.957, 19.915], [8.931, 10.12, 21.734], [8.844, 1.273, 17.978], [7.19, 4.827, 23.701], [5.441, 4.871, 21.739], [5.443, 0.87, 23.319], [1.603, 6.242, 17.748], [5.402, 5.223, 19.564], [2.054, 1.229, 18.091], [3.692, 2.015, 23.746], [0.193, 3.456, 22.22], [7.245, 2.536, 18.341], [1.915, 5.117, 19.697], [1.94, 4.867, 21.738], [0.176, 0.873, 19.795], [3.694, 8.705, 22.217], [1.943, 2.34, 21.928], [5.442, 7.592, 21.934], [1.94, 10.116, 21.733], [1.971, 10.294, 19.585], [8.912, 5.159, 19.607], [0.19, 10.074, 23.686], [0.193, 7.267, 23.746], [0.181, 8.91, 20.085], [9.074, 6.348, 17.843], [0.193, 8.704, 22.216], [5.339, 6.245, 17.641], [7.192, 3.46, 22.223], [8.886, 10.384, 19.536], [7.194, 7.268, 23.748], [3.693, 3.456, 22.22], [0.278, 3.735, 20.03], [8.829, 4.687, 16.1], [0.194, 2.016, 23.745], [8.941, 6.121, 23.323], [5.445, 2.342, 21.934], [7.152, 6.249, 19.617], [3.711, 7.682, 17.872], [5.443, 6.12, 23.324], [8.942, 2.344, 21.932], [0.191, 4.825, 23.691], [3.684, 8.958, 20.082], [3.701, 2.368, 18.482], [3.572, 3.734, 20.137], [1.942, 7.59, 21.93], [0.32, 4.176, 16.469], [7.192, 8.709, 22.22], [2.233, 3.878, 18.018], [4.208, 10.484, 15.231], [2.508, 6.719, 14.121], [1.902, 8.803, 18.118], [7.181, 7.722, 17.943], [3.609, 6.288, 19.524], [5.432, 1.071, 17.911], [0.248, 1.354, 14.706], [3.652, 7.654, 15.838], [0.203, 2.381, 18.249], [2.492, 8.572, 12.852], [2.56, 2.59, 14.008], [0.588, 6.93, 14.955], [5.051, 4.495, 16.055], [7.066, 3.852, 16.485], [9.249, 2.045, 13.787], [8.506, 6.395, 15.134], [0.592, 4.477, 11.527], [4.836, 8.687, 14.423], [4.73, 4.182, 14.02], [5.146, 1.099, 16.085]]}, "structure_after_r2SCAN": {"cell_angstrom": [10.5, 10.5, 29.0], "elements": "O Si O O O O O O O O O O O Si Si Si O O Si Si O O O O Si Si O Si Si O Si O Si O O O O Si O Si Si O O O Si O O O O O Si O O O O O O O Si O Si O Si O O Si Si Si Si O O O Hf O O Hf Hf O O O O O O O O O O O O Hf O O O Hf O Hf O O O O O O Hf O Hf O O Hf Hf Hf O O Hf O O O Hf Hf O O O O Hf O Hf Hf O Hf O Hf O Hf O O Hf Hf O O O Hf O O O Hf O O Lu O Lu O O O O Lu O O O Lu O Ge O Lu Lu O Ge", "tags": "011001110001000011001101111100011001001110000010100101100001111000110011111211222221112122211112112122211122112122221122112121221122211222111212111111111111111111111", "positions_angstrom": [[9.02, 7.674, 6.133], [9.532, 7.334, 14.195], [3.238, 7.042, 10.776], [6.569, 7.898, 8.743], [5.704, 0.952, 7.785], [0.076, 9.172, 11.773], [4.542, 6.841, 13.042], [4.861, 0.668, 11.372], [7.184, 9.766, 6.195], [5.627, 4.313, 5.567], [6.888, 3.154, 7.452], [2.909, 1.644, 9.742], [9.786, 10.264, 6.093], [10.114, 6.482, 6.471], [3.222, 9.884, 6.413], [6.782, 3.162, 5.824], [1.691, 0.6, 12.41], [9.734, 6.778, 12.6], [4.653, 4.762, 6.833], [9.652, 3.538, 6.108], [5.672, 6.182, 10.494], [0.66, 6.913, 10.566], [3.261, 10.345, 7.965], [5.47, 2.6, 9.845], [4.695, 7.072, 11.452], [2.106, 6.396, 9.857], [2.001, 9.786, 10.227], [9.981, 7.762, 11.305], [9.175, 4.836, 8.73], [6.327, 1.685, 5.333], [5.993, 0.391, 6.261], [7.1, 10.043, 10.266], [1.66, 9.591, 11.816], [0.166, 2.249, 5.966], [3.303, 5.57, 6.408], [2.252, 4.922, 12.903], [5.41, 5.811, 7.799], [2.508, 6.942, 6.825], [5.189, 8.624, 11.371], [1.307, 1.721, 13.41], [7.748, 8.801, 9.422], [2.224, 7.022, 8.418], [3.272, 8.268, 6.333], [9.987, 6.098, 8.063], [8.67, 9.215, 6.624], [1.891, 0.118, 5.792], [8.623, 7.92, 10.479], [4.352, 3.371, 7.669], [6.447, 8.707, 15.492], [10.084, 5.055, 5.661], [0.534, 0.724, 6.495], [9.602, 4.299, 10.157], [1.067, 7.062, 6.114], [5.06, 3.754, 18.122], [0.227, 2.839, 12.654], [8.748, 9.251, 8.245], [8.274, 3.358, 5.252], [9.363, 3.619, 7.691], [5.638, 2.512, 8.258], [3.693, 3.032, 11.759], [5.979, 10.01, 11.44], [2.636, 5.161, 15.61], [3.366, 3.748, 13.174], [4.597, 10.316, 5.693], [0.81, 0.624, 8.125], [6.348, 6.304, 8.999], [4.202, 1.987, 10.676], [1.337, 4.857, 16.47], [2.168, 0.381, 9.015], [7.698, 5.417, 8.994], [9.162, 8.914, 14.225], [1.96, 4.833, 10.014], [-0.18, 7.77, 18.154], [6.851, 1.082, 19.564], [6.895, 9.029, 19.734], [1.639, 0.907, 23.054], [7.565, 9.983, 14.69], [6.78, 1.252, 15.405], [3.388, 7.305, 23.486], [3.388, 10.112, 23.427], [6.887, 10.114, 23.435], [6.89, 2.056, 23.485], [3.388, 4.863, 23.432], [5.01, 9.035, 17.807], [6.993, 3.768, 19.807], [8.752, 9.039, 17.742], [8.628, 4.91, 21.478], [6.638, 10.003, 12.945], [8.637, 7.631, 21.671], [8.637, 0.909, 23.057], [5.137, 10.158, 21.473], [3.978, 2.655, 16.146], [8.363, 3.918, 14.134], [5.186, 10.315, 19.373], [8.754, 3.857, 17.913], [1.638, 6.157, 23.059], [-0.165, 6.354, 19.652], [3.507, 1.007, 19.623], [8.627, 10.158, 21.473], [8.572, 1.32, 17.748], [6.886, 4.865, 23.44], [5.137, 4.909, 21.478], [5.139, 0.908, 23.058], [1.058, 6.125, 17.472], [5.078, 5.286, 19.354], [1.774, 1.201, 17.819], [3.388, 2.053, 23.485], [-0.111, 3.494, 21.959], [6.989, 2.593, 18.132], [1.556, 5.131, 19.435], [1.636, 4.905, 21.476], [-0.099, 0.895, 19.598], [3.39, 8.743, 21.956], [1.639, 2.379, 21.667], [5.138, 7.63, 21.673], [1.636, 10.154, 21.472], [1.69, 10.296, 19.325], [8.601, 5.218, 19.423], [-0.114, 10.113, 23.424], [-0.111, 7.305, 23.485], [-0.128, 8.952, 19.805], [8.696, 6.407, 17.566], [-0.111, 8.742, 21.955], [5.086, 6.375, 17.467], [6.888, 3.499, 21.962], [8.604, 10.41, 19.306], [6.89, 7.307, 23.487], [3.389, 3.494, 21.958], [-0.027, 3.771, 19.818], [8.528, 4.957, 16.089], [-0.11, 2.054, 23.484], [8.637, 6.16, 23.062], [5.141, 2.381, 21.673], [6.854, 6.294, 19.424], [3.471, 7.798, 17.727], [5.139, 6.158, 23.063], [8.638, 2.382, 21.671], [-0.113, 4.864, 23.43], [3.392, 8.983, 19.774], [3.393, 2.415, 18.206], [3.217, 3.766, 19.832], [1.638, 7.628, 21.669], [0.004, 4.151, 15.792], [6.888, 8.748, 21.959], [1.758, 3.816, 17.71], [4.227, 10.702, 14.805], [2.379, 6.756, 14.069], [1.597, 8.774, 17.862], [6.852, 7.824, 17.803], [3.243, 6.304, 19.205], [5.24, 1.181, 17.645], [0.079, 1.384, 14.576], [3.464, 7.813, 15.641], [-0.064, 2.357, 18.133], [2.473, 8.681, 12.857], [2.484, 2.581, 13.996], [0.44, 7.008, 14.89], [4.813, 4.656, 15.961], [6.834, 4.035, 16.332], [9.665, 2.823, 14.092], [8.327, 6.489, 14.85], [0.524, 4.77, 11.494], [4.658, 8.762, 14.184], [4.683, 4.148, 13.938], [5.048, 1.29, 15.816]]}, "run_times": ["melt and quench of 2 cells with the learned potential PET-MAD, 64 runs (165 atoms): 2,014 to 6,081 s each on 4 vCPUs (AMD EPYC, Intel Xeon).", "r²SCAN relaxation, 128 runs (165 atoms): 111 to 1,196 s each on 16 vCPUs (AMD EPYC, Intel Xeon).", "HSE06 single point, 4 runs (165 atoms): 721 to 975 s each on 16 vCPUs (AMD EPYC, Intel Xeon)."]}